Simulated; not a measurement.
{"formula": "MnMoSe4", "space_group": "P-6m2", "property": "effective masses", "method": {"name": "r²SCAN+rVV10 without spin–orbit coupling or phonons, as the bare bands' conductivity masses, averaged over each edge's carriers at 300 K", "program": "The DFT code and BoltzTraP2 26.3.1", "known_error": "We have no test on magnets, whose masses depend strongly on the functional."}, "notes": ["A carrier's mass is the harmonic mean over directions.", "The distance to the next band is the least at one k-point, among the states within 0.1 eV of the edge.", "The masses are averaged over magnetic domains.", "The moments are held in their order, which a real crystal may have lost at 300 K. Another order, even of nearly the same energy, can halve or double a heavy mass.", "The magnetic cell is 4 times as large as the crystal's primitive cell. That folds the bands, so the next band can be the same one, brought from another wavevector.", "The remaining notes are on the crystal's structure and ground state.", "Without a U, the gap in r²SCAN+rVV10 of a compound with moments on an open d shell can be several times too narrow.", "r²SCAN+rVV10 can choose the wrong magnetic order, or give one to a crystal that really has none."], "caution": "Some of these results are doubtful; see the notes after them.", "structure": {"cell": {"a": 3.356, "c": 12.739}, "sites": [["Mn", "1a", 0, 0, 0], ["Mo", "1d", "1/3", "2/3", 0.5], ["Se", "2g", 0, 0, 0.3712], ["Se", "2h", "1/3", "2/3", 0.1184]], "relaxed_in": "r²SCAN+rVV10", "starting_structure": "a calculated one from the Open Quantum Materials Database"}, "values": {"electron_mass_mₑ": 1.8, "electron_masses_by_direction_mₑ": {"in the ab plane": 1.6, "along c": 2.2}, "electron_density_of_states_mass_mₑ": 3.5, "effective_density_of_conduction_states_at_300_K_per_cm3": 1.6e+20, "distance_to_the_next_conduction_band_of_its_spin_eV": 0.0, "hole_mass_mₑ": 1.2, "hole_masses_by_direction_mₑ": {"in the ab plane": 0.91, "along c": 4.5}, "hole_density_of_states_mass_mₑ": 2.2, "effective_density_of_valence_states_at_300_K_per_cm3": 8.4e+19, "distance_to_the_next_valence_band_of_its_spin_eV": 0.0}, "ground_state": {"method": "r²SCAN+rVV10", "program": "dft", "energy_above_hull_meV_per_atom": 75, "magnetic_order": "antiferromagnetic"}, "notes_on_the_results": {"notes": ["The real crystal may be a metal, without these band edges.", "The remaining notes are on the crystal's structure and ground state.", "A non-collinear magnetic order, of which none was calculated, is likely to be lower.", "In its magnetic order, a distortion strains the crystal by up to 0.2% and shifts atoms by up to 0.04 Å, which is averaged out in the structure that is given."]}, "run_times": {"this_property": ["r²SCAN+rVV10 single point with band energies, 7 runs (24 atoms, 80 k-points, spin-polarised): from 36 s (bands at 1 k-point) to 7.0 min (bands at 320 k-points) on 16 vCPUs (AMD EPYC), summing to 25 min.", "BoltzTraP2, band interpolation and Boltzmann transport (24 atoms, 14 bands, 479 irreducible k-points): 20 s on 4 vCPUs (AMD EPYC).", "Together these used 6.7 vCPU-hours."]}}